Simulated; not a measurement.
{"title": "A matched pair for the selective deposition of HfO₂: HfCl₄, with BuNH₂ as the inhibitor, on Cu(111) and on SiO₂", "precursor": "HfCl₄ [hafnium tetrachloride]", "inhibitor": "BuNH₂ [butylamine]", "co-reactant": "H₂O [water]", "series": ["Selective deposition: HfCl₄ [hafnium tetrachloride], after each inhibitor, on two surfaces. The first is bare Cu(111), and the second is amorphous SiO₂ with 4.1 OH per nm²"], "method": "Plane-wave PAW DFT, on periodic slabs. Learned potentials quenched any glass and proposed the poses and paths, and r²SCAN+rVV10 refined the lowest, so it gives the structures, bond lengths and charges. The other functionals' energies are single points on those structures, with hybrids only where the slab has a gap. A lower pose or path may exist, and only a few sorts of first reaction were searched. On a layer those were up to three sorts at what is left of the surface, and one attack on the inhibitor.", "known_errors": "Such calculations failed our test of whether they predict a measured selectivity. A kinetic rule, which we fixed beforehand, turned their energies into a call of growth on one surface, on the other, or with no selectivity. It was right for 22 of 50 published cases (44%), where always saying “no selectivity” is right for 25. Of the 25 selective cases it got 6 and had 3 backwards, and it called 9 of the other 25 selective. Where all the functionals agreed it was right for 19 of 38. On 24 further cases it got 11, as does that same guess. This tests the slabs, the energies and that rule together, and says nothing of any one energy's accuracy. The simpler comparisons of rates that are given here weren't tested themselves, and neither they nor the methods' agreement should be read as a forecast of whether or where a film grows. Each surface is one small, ideal patch, which is taken to stay as it is. A rate is that of the most reactive site that was found, however scarce, so a face with few such sites can seem as reactive as one with many. Steps, grain boundaries, dirt, later reactions, the precursor's decomposition in the gas and the growth of nuclei are left out, so a ratio of first steps' rates isn't a film's selectivity. This method's transition states missed our check against measurements: r²SCAN+rVV10 put 18 of 19, mostly of small molecules on silicon and metals, lower against the gas than experiments do, and was off by 0.38 eV on average (76% of their mean size, or 3.7 decades in a rate at 250 °C), and rev-vdW-DF2 by 0.30 eV (59%). A second check judged r²SCAN+rVV10's mean errors by pass marks that we fixed beforehand. Its measurements are mostly of small molecules, and its desorptions mostly of weakly bound ones, near 200 K. The 55 free-energy barriers to desorption from metals were 22% off, mostly too high, which passes, but is no better than guessing one value for all (rev-vdW-DF2 was 30% off, mostly too low, and misses). Without Au and Ag r²SCAN+rVV10's error is 32%, which would miss. The 31 on bare oxides and graphite were 18% off, which passes (rev-vdW-DF2 was 29% off, and misses). The 20 prefactors of desorption were 1.5 decades off, mostly too high, which only just passes, but is no better than guessing one value for all. The 16 free-energy barriers to a first reaction on metals were 26% off, mostly too low, which misses (rev-vdW-DF2 was 26% off, mostly too low, and misses). The 14 free-energy barriers to a layer's decomposition on metals were 51% off, mostly too high, which misses, and is no better than guessing one value for all (rev-vdW-DF2 was 50% off, and misses). The worst was four times too high, in a perfect layer that left its fragments no free site, and 3 more layers gave no value. The 10 chances that a precursor reacts at a collision were 4.2 decades off, too high in 8, which misses, and is no better than guessing one value for all (rev-vdW-DF2 was 4.0 decades off, too high in 8, and misses). About half of those references are our estimates from the dose that saturates a face, whereas the calculation is for its best site. The 12 chances that H₂ or CH₄ reacts at a collision with a metal were 1.6 decades off, too high in 12, which passes (rev-vdW-DF2 was 1.0 decades off, too high in 10, and passes). The 43 full layers' densities were 27% off, which misses. On metals the outcome was right for 42 of 43 molecules that react on heating, and 18 of 27 that leave whole, which misses. Another 5 of its slowest cases hadn't ended. No rate was checked for a precursor of Mo, Ru or Hf, on a native oxide, or for any precursor on a layer. The SiO₂ slab isn't in its lowest form. The values here count from the slab as it was prepared, unless they say otherwise.", "definitions": "Energies are electronic ones, in eV, with no zero-point term. A binding energy, a top and a reaction energy count from the surface and the molecule apart, and are negative where they lie lower. A reaction's top is its highest saddle, or what stands in for one, and its products may lie higher still. Its barrier is that top above the whole molecule's bound state, as it's given. No barrier was searched between that state and the gas or a path's start, so the desorption barrier is taken as the binding's size. A reaction's values are those of the site where its path was followed, and its product may lie lower at another. A table of the fastest reaction's rates takes each method's own fastest at each temperature. But on a layer each reaction's way in from the gas was followed too, and gives the top where it's the harder step. A layer's loss counts from the intact layer, with any co-reactant apart. It's that of one of the better-held molecules, so a weaker one may go sooner, and the last ones later. A method that has no value for it is given r²SCAN+rVV10's in the fates. Those and the uptakes are a freshly dosed layer's, before any co-reactant. A star marks what is bound to the surface, and ·H a molecule or ligand that has taken up a hydrogen.", "rates": {"about": "Rates are by transition-state theory, from each named method's energies on r²SCAN+rVV10's structures, with a value for each temperature. The spread is the range of the methods' logarithms. rev-vdW-DF2 and optB88-vdW are close kin, so their agreement shows little. Gases are ideal, with their translation, rigid rotation, symmetry number and spin. Calculated vibrations are r²SCAN+rVV10's harmonic ones, of the whole molecule and of the surface's light atoms that it engages. A small imaginary one counts as real, and any under 50 cm⁻¹ is raised to that. Vibrations from the clean face are r²SCAN+rVV10's harmonic ones for the same sort of state without the inhibitor, so they leave out any entropy that crowding takes. Estimated vibrations come from a rule of ours, which turns a gas's rigid motions into soft vibrations and is fitted to calculated ones, so their prefactors are only typical ones. On 919 calculated states, most of them outside that fit, it misses the free energy's thermal part by 12% on average (about 13-fold in a rate at 280 °C), and by far more with bulky ligands, so it's shifted to match a like calculated state where there is one. Every site is taken to cover 0.2 nm², to match the calculated one, to ignore its neighbours and to trap each molecule that strikes it while it's empty. Desorption follows from that by detailed balance. “At once” marks a constant over kT/h, about 10¹³ s⁻¹, where this theory fails and no spread is given. A reaction's rate is how fast an unreacted site is converted for good, if that were its only reaction. A product can fall back until its by-product leaves, or until a further step uses it up, which is assumed to take a second. Only the time that a site spends unreacted is counted, so a rate can exceed that step's. A layer's group that leaves as a molecule counts as lost only once it's in the gas. An H atom that splits off an arriving molecule on a metal is assumed not to return. The rate includes the wait for a molecule, so it can't exceed the collisions, and methods that all reach that limit may still differ on the barrier. Tunnelling, other conformers and a weakly bound molecule's free gliding are left out, so the spread isn't the whole error. These are single steps on an ideal face, and not rates of growth.", "celsius": [150, 250, 350], "pressures_Pa": {"precursor": 10, "inhibitor": 100, "co-reactant": 100}}, "surfaces": {"Cu(111)": {"is": "bare Cu(111)", "work_function_eV": {"r²SCAN+rVV10": 4.93}}, "SiO₂": {"is": "amorphous SiO₂ with 4.1 OH per nm²", "note": "This is one patch of 1.5 nm² of one glass, whose sites differ from each other and from other patches'. It has strained small rings, and hollows about 5 Å deep.", "slab's_band_edges_from_the_vacuum_eV": {"r²SCAN+rVV10": {"highest_filled": -8.15, "lowest_empty": -1.93}, "HSE06-D3(BJ)": {"highest_filled": -9.09, "lowest_empty": -1.75}}}}, "precursor_on_the_clean_surfaces": {"Cu(111)": {"cell": "0.88 nm², 64 atoms before the gas, 4×4 k-points and 510 eV", "whole_molecule": {"held_by": "4 bonds between its Hf and the face's Cu and 3 bonds between its Cl and the face's Cu", "shortest_distances_Å": {"its Hf to the face's Cu": 2.51, "its Cl to the face's Cu": 2.43}, "its_most_stretched_bond": "Hf–Cl, by 8%", "bader_charge_of_the_bound_molecule_e": -0.3, "binding_energy_eV": {"r²SCAN+rVV10": -1.24, "rev-vdW-DF2": -0.72, "optB88-vdW": -0.78, "spread": "0.52 eV (42%)"}, "vibrations": "calculated", "desorption": {"log10_prefactor_per_second_at_250_C": 16.5, "log10_rate_constant_per_second": {"r²SCAN+rVV10": [3.0, 5.6, 7.4], "rev-vdW-DF2": [9.2, 10.6, 11.6], "optB88-vdW": [8.5, 10.1, 11.1], "spread": [6.2, 5.0, 4.2]}}}, "fastest_reaction_by_r²SCAN+rVV10_at_250_C": {"equation": "HfCl₄ → HfCl₃* + Cl*", "doubts": ["Some of these results are doubtful; see the notes after them."], "sort": "scission of its Hf–Cl bond", "lengths_at_its_top_Å": {"Hf–Cl, parting": 2.95}, "bader_charge_of_the_gas's_atoms_at_its_end_e": -0.21, "reaction_energy_eV": {"r²SCAN+rVV10": -1.19, "rev-vdW-DF2": -0.71, "optB88-vdW": -0.77, "spread": "0.48 eV (40%)"}, "vibrations": "calculated", "log10_prefactor_per_second_at_250_C": 12.8, "notes_on_the_results": {"doubts": ["By r²SCAN+rVV10 at 250 °C its product mostly falls back, so its rate rests on the assumed further step, and would be higher if that is quicker, as when its parts move apart on the metal or one of them desorbs."]}}}, "SiO₂": {"cell": "1.45 nm², 101 atoms before the gas, 1×1 k-points and 540 eV", "whole_molecule": {"held_by": "2 bonds between its Hf and the face's O and 2 hydrogen bonds between its Cl and the face's H", "shortest_distances_Å": {"its Hf to the face's O": 2.32, "its Cl to the face's H": 2.36}, "its_most_stretched_bond": "Hf–Cl, by 6%", "bader_charge_of_the_bound_molecule_e": -0.04, "binding_energy_eV": {"r²SCAN+rVV10": -1.32, "rev-vdW-DF2": -1.03, "optB88-vdW": -1.28, "HSE06-D3(BJ)": -1.36, "ωB97M-V": -1.44, "spread": "0.41 eV (31%)"}, "vibrations": "calculated", "desorption": {"log10_prefactor_per_second_at_250_C": 17.4, "log10_rate_constant_per_second": {"r²SCAN+rVV10": [3.0, 5.7, 7.6], "rev-vdW-DF2": [6.4, 8.5, 9.9], "optB88-vdW": [3.5, 6.2, 8.0], "HSE06-D3(BJ)": [2.5, 5.4, 7.3], "ωB97M-V": [1.6, 4.6, 6.7], "spread": [4.8, 3.9, 3.2]}}}, "fastest_reaction_by_r²SCAN+rVV10_at_250_C": {"equation": "O–H* + HfCl₄ → O–HfCl₃* + HCl", "sort": "exchange of its Cl with the face's O–H", "lengths_at_its_top_Å": {"O–H, parting": 1.39, "H–Cl, forming": 1.43, "Hf–O, forming": 2.1}, "reaction_energy_with_the_by_product_in_the_gas_eV": {"r²SCAN+rVV10": -0.56, "rev-vdW-DF2": -0.43, "optB88-vdW": -0.59, "HSE06-D3(BJ)": -0.66, "ωB97M-V": -0.67, "spread": "0.24 eV (43%)"}, "desorption_barrier_of_the_by_product_eV": {"r²SCAN+rVV10": 0.5, "rev-vdW-DF2": 0.4, "optB88-vdW": 0.49, "HSE06-D3(BJ)": 0.43, "ωB97M-V": 0.49, "spread": "0.10 eV (20%)"}, "vibrations": "calculated", "log10_prefactor_per_second_at_250_C": 12.5}}}, "inhibitor_on_the_clean_surfaces": {"Cu(111)": {"cell": "0.88 nm², 64 atoms before the gas, 4×4 k-points and 510 eV", "whole_molecule": {"held_by": "1 bond between its N and the face's Cu", "shortest_distances_Å": {"its N to the face's Cu": 2.1}, "bader_charge_of_the_bound_molecule_e": 0.06, "binding_energy_eV": {"r²SCAN+rVV10": -1.23, "rev-vdW-DF2": -1.0, "optB88-vdW": -1.09, "spread": "0.23 eV (19%)"}, "vibrations": "calculated", "desorption": {"log10_prefactor_per_second_at_250_C": 17.4, "log10_rate_constant_per_second": {"r²SCAN+rVV10": [3.8, 6.5, 8.2], "rev-vdW-DF2": [6.6, 8.7, 10.1], "optB88-vdW": [5.5, 7.8, 9.3], "spread": [2.8, 2.2, 1.9]}}}, "fastest_reaction_by_r²SCAN+rVV10_at_250_C": {"equation": "BuNH₂ → C₄H₁₀N* + H*, by C–H scission", "doubts": ["Some of these results are doubtful; see the notes after them."], "sort": "scission of one of its C–H bonds", "lengths_at_its_top_Å": {"C–H, parting": 2.03}, "bader_charge_of_the_gas's_atoms_at_its_end_e": -0.55, "reaction_energy_eV": {"r²SCAN+rVV10": -0.38, "rev-vdW-DF2": 0.02, "optB88-vdW": 0.02, "spread": "0.40 eV (105%)"}, "vibrations": "calculated", "log10_prefactor_per_second_at_250_C": 13.5, "notes_on_the_results": {"doubts": ["By r²SCAN+rVV10 at 250 °C its H could return within a second, so its rate holds only if that H is carried off.", "Its reaction energy is that of a lower form of the product, to which no way was calculated."]}}, "other_reactions": [{"equation": "BuNH₂ → C₄H₁₀N* + H*, by N–H scission", "doubts": ["Some of these results are doubtful; see the notes after them."], "r²SCAN+rVV10": {"reaction_energy_eV": -0.77}, "notes_on_the_results": {"doubts": ["Its reaction energy is that of a lower form of the product, to which no way was calculated."]}}]}, "SiO₂": {"cell": "1.45 nm², 101 atoms before the gas, 1×1 k-points and 540 eV", "whole_molecule": {"held_by": "1 hydrogen bond between its N and the face's H and 1 hydrogen bond between its H and the face's O", "shortest_distances_Å": {"its N to the face's H": 1.41, "its H to the face's O": 2.0}, "bader_charge_of_the_bound_molecule_e": 0.14, "binding_energy_eV": {"r²SCAN+rVV10": -1.31, "rev-vdW-DF2": -1.29, "optB88-vdW": -1.5, "HSE06-D3(BJ)": -1.35, "ωB97M-V": -1.23, "spread": "0.27 eV (21%)"}, "vibrations": "calculated", "desorption": {"log10_prefactor_per_second_at_250_C": 18.3, "log10_rate_constant_per_second": {"r²SCAN+rVV10": [3.4, 6.2, 8.2], "rev-vdW-DF2": [3.6, 6.5, 8.3], "optB88-vdW": [1.1, 4.4, 6.6], "HSE06-D3(BJ)": [2.9, 5.8, 7.8], "ωB97M-V": [4.3, 7.0, 8.8], "spread": [3.2, 2.6, 2.2]}}}, "fastest_reaction_by_r²SCAN+rVV10_at_250_C": {"equation": "OH* + BuNH₂ → C₄H₁₀N* + H₂O", "doubts": ["Some of these results are doubtful; see the notes after them."], "sort": "condensation of its N–H with the face's O–H group", "lengths_at_its_top_Å": {"N–H, parting": 1.24, "O–H, parting": 1.53, "Si–N, forming": 1.81, "H–O, forming": 1.24}, "reaction_energy_with_the_by_product_in_the_gas_eV": {"r²SCAN+rVV10": 0.26, "rev-vdW-DF2": 0.23, "optB88-vdW": 0.15, "HSE06-D3(BJ)": 0.19, "ωB97M-V": 0.23, "spread": "0.11 eV (42%)"}, "the_same_with_the_product_settled_to_a_lower_form_which_the_rates_do_not_use_eV": {"r²SCAN+rVV10": 0.15, "rev-vdW-DF2": 0.1, "optB88-vdW": -0.06, "HSE06-D3(BJ)": 0.05, "ωB97M-V": 0.1, "spread": "0.21 eV (140%)"}, "desorption_barrier_of_the_by_product_eV": {"r²SCAN+rVV10": 0.5, "rev-vdW-DF2": 0.47, "optB88-vdW": 0.53, "HSE06-D3(BJ)": 0.46, "ωB97M-V": 0.46, "spread": "0.07 eV (14%)"}, "vibrations": "calculated", "log10_prefactor_per_second_at_250_C": 12.5, "notes_on_the_results": {"doubts": ["Another proposed path, which might be lower, came to nothing in DFT."]}}, "other_reactions": [{"equation": "BuNH₂ → C₄H₁₀N* + H*, by N–H scission, opening one of the face's Si–O bonds", "r²SCAN+rVV10": {"reaction_energy_eV": -0.61}, "notes_on_the_results": {"doubts": ["At 250 °C its product mostly falls back."]}}]}}, "inhibitor_layers": {"Cu(111)": {"form": "a layer of C₄H₁₀N from BuNH₂, held by N–Cu bonds (BuNH₂ → C₄H₁₀N* + ½ H₂)", "molecules_in_the_cell": 9, "molecules_per_nm2": 6.1, "height_Å": 7.5, "bonds_to_the_face": {"N–Cu": {"for_each_molecule": 2.0, "mean_Å": 1.99}}, "share_of_the_face_hidden_from_above": 0.98, "widest_opening_from_above_Å": 0.4, "widest_opening_with_one_missing_Å": 3.3, "energy_of_adding_the_first_eV": {"r²SCAN+rVV10": -0.4, "rev-vdW-DF2": -0.15, "optB88-vdW": -0.24, "spread": "0.25 eV (62%)"}, "loss_by_heat": {"equation": "C₄H₁₀N* → C₄H₉N + H*", "reaction_energy_with_the_by_product_in_the_gas_eV": {"r²SCAN+rVV10": 1.55, "rev-vdW-DF2": 1.33, "optB88-vdW": 1.6, "spread": "0.27 eV (17%)"}, "vibrations": "calculated", "log10_rate_per_molecule_per_second": {"r²SCAN+rVV10": [1.4, 3.7, 5.2], "rev-vdW-DF2": [1.8, 4.0, 5.5], "optB88-vdW": [1.1, 3.5, 5.1], "spread": [0.7, 0.5, 0.4]}}, "loss_by_H₂O": {"equation": "C₄H₁₀N* + H₂O → BuNH₂ + OH*", "doubts": ["Where a top has no imaginary vibration, its softest one is taken as the reaction's.", "Some of these results are doubtful; see the notes after them."], "reaction_energy_with_the_by_product_in_the_gas_eV": {"r²SCAN+rVV10": 0.33, "rev-vdW-DF2": 0.31, "optB88-vdW": 0.5, "spread": "0.19 eV (58%)"}, "vibrations": "calculated", "log10_rate_per_molecule_per_second": {"r²SCAN+rVV10": [-2.1, -1.4, -1.0], "rev-vdW-DF2": [-3.6, -2.6, -2.0], "optB88-vdW": [-3.1, -2.3, -1.6], "spread": [1.5, 1.2, 1.0]}, "notes_on_the_results": {"doubts": ["Its top has no imaginary vibration among the atoms that were moved, so it's very flat, or needs more of the face to move.", "This is of H₂O's binding. No bound state of the whole molecule was found."]}}, "notes_on_the_results": {"doubts": ["At 200 °C, with the inhibitor at 100 Pa and what it gives off at 0.1 Pa, this layer's free energy is about 1.3 eV a cell above that of the clean face, by r²SCAN+rVV10 and a lone molecule's thermal terms. So it would fill only with more of the inhibitor, or less of that gas."]}}, "SiO₂": {"form": "a layer of C₄H₁₀N from BuNH₂, held by N–Si bonds, in place of some of the face's OH (BuNH₂ + OH* → C₄H₁₀N* + H₂O)", "molecules_in_the_cell": 5, "molecules_per_nm2": 3.4, "height_Å": 3.7, "bonds_to_the_face": {"N–Si": {"for_each_molecule": 1.0, "mean_Å": 1.7}}, "hydrogen_bonds": {"the face's O–H to its N": {"for_each_molecule": 0.2, "mean_Å": 1.83}, "its N–H to the face's O": {"for_each_molecule": 0.2, "mean_Å": 1.93}}, "share_of_the_face_hidden_from_above": 0.85, "widest_opening_from_above_Å": 2.6, "widest_opening_with_one_missing_Å": 2.5, "face's_protons_left_in_the_cell": {"O–H": 1}, "energy_of_adding_the_first_eV": {"r²SCAN+rVV10": 0.05, "rev-vdW-DF2": -0.01, "optB88-vdW": -0.16, "HSE06-D3(BJ)": -0.09, "ωB97M-V": -0.04, "spread": "0.21 eV"}, "notes_on_the_results": {"doubts": ["By r²SCAN+rVV10 this form wouldn't be taken up in 100 s at 100 Pa and then stay for a second, between 100 and 300 °C, so the layer may not form.", "At 200 °C, with the inhibitor at 100 Pa and what it gives off at 0.1 Pa, this layer's free energy is about 0.4 eV a cell above that of a layer of 1 molecule, by r²SCAN+rVV10 and a lone molecule's thermal terms. So it would fill only with more of the inhibitor, or less of that gas."]}}}, "precursor_on_a_full_layer": {"Cu(111)": {"note": "These take the layer as given, though r²SCAN+rVV10 doesn't show it to stay at 150 or 250 or 350 °C.", "cell": "1.48 nm², with 243 atoms in the slab and its layer, 2×2 k-points and a cutoff of 510 eV", "whole_molecule": {"held_by": "no bond or hydrogen bond, going by distances", "shortest_distances_Å": {"its Hf to an inhibitor's H": 2.92}, "height_of_its_Hf_above_the_undisturbed_layer's_highest_heavy_atom_Å": 3.7, "bader_charge_of_the_bound_molecule_e": -0.01, "binding_energy_eV": {"r²SCAN+rVV10": -0.3, "rev-vdW-DF2": -0.26, "optB88-vdW": -0.41, "spread": "0.15 eV (50%)"}, "vibrations": "estimated", "desorption": {"log10_rate_constant_per_second": {"r²SCAN+rVV10": ["at once", "at once", "at once"], "rev-vdW-DF2": ["at once", "at once", "at once"], "optB88-vdW": ["at once", "at once", "at once"]}}}}, "SiO₂": "It wasn't calculated, since this layer isn't shown to stay at any of these temperatures, by any of the methods."}, "precursor_on_a_layer_with_one_molecule_missing": {"Cu(111)": {"note": "These take the layer as given, though r²SCAN+rVV10 doesn't show it to stay at 150 or 250 or 350 °C.", "cell": "1.48 nm², with 228 atoms in the slab and its layer, 2×2 k-points and a cutoff of 510 eV", "not_searched": ["The products of scission of its Hf–Cl bond didn't keep their bonds as DFT relaxed them."], "whole_molecule": {"held_by": "no bond or hydrogen bond, going by distances", "shortest_distances_Å": {"its Hf to an inhibitor's H": 3.33}, "height_of_its_Hf_above_the_undisturbed_layer's_highest_heavy_atom_Å": 1.6, "bader_charge_of_the_bound_molecule_e": 0.0, "binding_energy_eV": {"r²SCAN+rVV10": -0.46, "rev-vdW-DF2": -0.43, "optB88-vdW": -0.66, "spread": "0.23 eV (50%)"}, "vibrations": "estimated", "desorption": {"log10_rate_constant_per_second": {"r²SCAN+rVV10": [12.3, "at once", "at once"], "rev-vdW-DF2": [12.7, "at once", "at once"], "optB88-vdW": [9.9, 11.2, 12.0], "spread": [2.8, null, null]}}}}, "SiO₂": "It wasn't calculated, since this layer isn't shown to stay at any of these temperatures, by any of the methods."}, "comparison": {"about": "These are calculated steps on ideal slabs, and no forecast of whether or where a film grows, even where the methods agree. A rule that we built on such steps called 22 of 50 published cases of selective deposition rightly (44%), where always saying “no selectivity” gets 25. What follows comes from the same states as the rates above. The precursor's uptake is how often an empty site gains it for at least a second. Where the bound molecule stays that long, every collision is assumed to count, less any that a calculated saddle before that state turns back. Otherwise it's the collisions times the chance of its likeliest reaction that leaves its central atom there. It has a range where a product can fall back or carry that atom off, or where the whole molecule, if it ignored its neighbours, would fill most sites but leaves within a second, as the further step that uses that state up takes a second or no time. Where r²SCAN+rVV10 has a by-product leave within that second, its calculated exit is the further step, and gives no range. By our own criterion the inhibitor stays where a lone molecule takes the layer's form within 100 s at 100 Pa, and then can't return to the gas within a second. A form that loses an H to a metal, or an acidic one to a bare metallic nitride's N or a metal's adsorbed O (whose hop to the metal is assumed), stays instead unless it's over 0.2 eV uphill in free energy, with that H adsorbed or gone as H₂ at 0.1 Pa, and always where we lack the H's energy. The layer is then taken to be complete, unless heat removes one of its molecules, or takes one over the top of a scission on a metal (other than a β hydrogen's), within a second, which may only thin it, and the precursor then has no rate. Nor has it where a form that wouldn't last crosses such a top, or loses one of two fragments other than H, sooner than it returns to the gas. Otherwise, where no form stays the surface is taken to be clean, though a few molecules may still break there, and where only another form does, whose layer wasn't calculated, the precursor has no rate. A layer is full by our own cut-off on what a further molecule gains, and a missing molecule's site is as it was before the inhibitor came. Further bonds, cross-links and reactions of a molecule's leftover ligands are left out, and only a few sorts of loss were searched. A form that has given off a by-product is assumed not to return, though on a hydroxylated oxide it might, by taking a neighbouring OH's proton.", "the_inhibitor's_fate": {"Cu(111)": {"r²SCAN+rVV10": ["reacts too slowly to stay", "thins or decomposes", "doesn't stay"], "rev-vdW-DF2": ["doesn't stay", "doesn't stay", "doesn't stay"], "optB88-vdW": ["reacts too slowly to stay", "doesn't stay", "doesn't stay"]}, "SiO₂": {"r²SCAN+rVV10": ["reacts too slowly to stay", "reacts too slowly to stay", "reacts too slowly to stay"], "rev-vdW-DF2": ["reacts too slowly to stay", "reacts too slowly to stay", "reacts too slowly to stay"], "optB88-vdW": ["reacts too slowly to stay", "reacts too slowly to stay", "reacts too slowly to stay"], "HSE06-D3(BJ)": ["reacts too slowly to stay", "reacts too slowly to stay", "reacts too slowly to stay"], "ωB97M-V": ["reacts too slowly to stay", "reacts too slowly to stay", "reacts too slowly to stay"]}}, "log10_of_the_precursor's_uptake_on_Cu(111)_over_that_on_SiO₂": {"without the inhibitor": {"r²SCAN+rVV10": ["-3.0 to 0.0", "-5.5 to 0.0", "-7.1 to 0.0"], "rev-vdW-DF2": ["-8.7 to 0.1", "-9.8 to 0.4", "-10.1 to 0.9"], "optB88-vdW": ["-8.1 to 0.0", "-9.6 to 0.0", "-10.5 to 0.0"], "spread": [5.7, 4.3, 3.4]}}, "at_250_C": {"the inhibitor": "By r²SCAN+rVV10, on Cu(111) the inhibitor thins or decomposes, and on SiO₂ it reacts too slowly to stay. On Cu(111) the layer's form lasts only if the H that it loses is carried off. On Cu(111) heat removes a better-held molecule of the layer in about 10^-4 s (C₄H₁₀N* → C₄H₉N + H*, +1.6 eV). What that leaves can differ from the calculated gap. On Cu(111) H₂O removes a better-held molecule of the layer in very roughly 10^1 s (C₄H₁₀N* + H₂O → BuNH₂ + OH*, +0.3 eV). What that leaves can differ from the calculated gap. On SiO₂ the inhibitor would react in about 10^4.1 s, so a longer dose or a slightly lower barrier would leave some of it. By rev-vdW-DF2 and optB88-vdW, on Cu(111) it doesn't stay.", "without the inhibitor": "By r²SCAN+rVV10, on Cu(111) the precursor is taken up by reacting (HfCl₄ → HfCl₃* + Cl*), at about 10^-1 s⁻¹, or at about 10^4 s⁻¹ if that product, which can fall back, is used up at once. On SiO₂ the precursor is taken up by reacting (O–H* + HfCl₄ → O–HfCl₃* + HCl), at about 10^4 s⁻¹. Its calculated uptake is left undecided between the two by all 3 methods."}}, "run_times": {"about": "Measured hours of all the calculations that this pair draws on, most of which other records share. A card is a GPU.", "programs": ["dft", "dft", "PET-MAD-S 1.6.0", "dft-python", "simple-dftd3 1.7"], "r²SCAN+rVV10": {"core_hours": 1650.33}, "rev-vdW-DF2": {"core_hours": 252.52}, "optB88-vdW": {"core_hours": 242.45}, "HSE06-D3(BJ)": {"core_hours": 1.43, "card_hours": 0.11}, "ωB97M-V": {"core_hours": 21.0, "card_hours": 0.16}, "searches, and other runs": {"core_hours": 853.41, "card_hours": 0.28}}}